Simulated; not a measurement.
{"reaction": "[In(H₂O)₆]³⁺ + NH₃ ⇌ [In(NH₃)(H₂O)₅]³⁺ + H₂O", "what": "Binding of NH₃, to give In(III) with 1 × ammonia, at a net charge of +3", "ligand": {"name": "ammonia", "as_a_neutral_molecule": "NH₃", "SMILES_without_its_movable_protons,_and_with_its_donors_numbered": "[NH3:1]"}, "about": "An equilibrium in water at 25 °C and infinite dilution, of the sort that decides what wet etches, cleans and polishes dissolve and keep in solution. A complex here has one central atom, and is given in its lowest form found, with whatever number of bound waters that has. Ions and ligands are crossed to fill series, so many of these species would really precipitate, polymerise or react further, or form too slowly to be seen, and none of that is considered.", "series": ["Binding of NH₃, to give M(III) with 1 × ammonia, at a net charge of +3", "Binding of L, with a charge of 0, to give In(III) with 1 × L, at a net charge of +3", "Binding of NH₃, to give In(III) with n × ammonia, at a net charge of +3"], "method": {"solvent": "There are two models of the water, both inside a continuum. The fuller one gives each solute 12 explicit outer waters, beyond any that are bound to its centre. The other has no outer waters. The continuum has no hydrogen bonds, and hydrates small or highly charged ions too weakly, so without outer waters a reaction that neutralises charge is often too favourable by many powers of ten.", "structures": "The learned potential OrbMol-v2, with a cheap continuum and corrections from DFT, searched the number of bound waters, the donors, the protons' places, the shape and the conformation. The lowest forms were then relaxed in B3LYP-D4 by PySCF, in C-PCM water with SMD's radii, with def2-SVP on H to F, def2-TZVP on heavier atoms (less the main groups' f functions), and diffuse functions on N, chalcogens and halogens. They were ranked by their free energy in ωB97M-V, the main method, less 8 kJ/mol for each bound water, which is our estimate of its gain from outer waters. The lowest was given outer waters, as were any close second and any likely form with one or two more bound waters, which may last only among outer ones. The lowest of those was then taken, by that method and the potential's vibrations, or by DFT's own where those were in doubt. It's used in every method. The model with no outer waters uses the form from which that cluster was begun, which needn't be its own lowest. Except under its clusters, a species is described below as it is with no outer waters.", "outer_waters": "The learned potential searched about 250 arrangements of the outer waters on that form, and B3LYP-D4 relaxed the whole of the likeliest cluster in which the solute keeps its protons and ligands. Its vibrations are from one-sided differences of DFT's forces, less the potential's estimate of their anharmonic error. A solute X has the chemical potential of X(H₂O)₁₂, less that of (H₂O)₁₂ at a twelfth of the liquid's concentration. One minimum so stands for the liquid's many arrangements. Bound waters may come off as it relaxes, which leaves more than 12 outer ones, and those further ones are subtracted at water's own chemical potential. The solute's conformation isn't searched again among the waters, so it may keep an inner hydrogen bond that they would really open. A free ligand, or an ion with only water's ligands, usually has the mean of two or three independent searches. Any CCSD(T) value with outer waters is ωB97M-V's, plus what CCSD(T) changes in the reaction without them, in which each proton is for this counted as H₃O⁺ less H₂O. There is none if a species has another form among the waters.", "free_energies": "All methods share the terms for nuclear motion: a rigid rotor with B3LYP-D4's unscaled harmonic vibrations, from differences of its forces, with Grimme's free-rotor entropy for modes under about 100 cm⁻¹. Small imaginary wavenumbers, which waters' nearly free turns often give, count as real. The terms include the spin's multiplicity and the symmetry number, which for a complex and its clusters is that of its donors on the nearest ideal polyhedron, halved if it's chiral and its ligand isn't. A linear complex has the whole molecule's, if that is larger. Other forms, conformers and orbital degeneracy aren't counted. Solutes are at 1 mol/L, and water is the pure liquid.", "energies": "Final energies are single points by PySCF, in the def2-TZVPD basis with density fitting, in SMD's continuum of water at 25 °C, with SMD18's radii for Br and I and at least 2 Å for each metal. Elements past Kr have def2's scalar-relativistic core potentials, and there is no other relativity, no spin–orbit coupling and no counterpoise correction. The second continuum is C-PCM, with 1.2 times the van der Waals radii (1.32 Å for H, and at least 2.4 Å for metals) and no surface tensions. The values in a vacuum are on the same structures. There most ions with two or more negative charges don't bind their last electrons, which only the basis holds in. CCSD(T) is a composite estimate of its basis limit in a vacuum, with ωB97M-V's solvation energy added: Hartree–Fock in quadruple zeta, MP2's correlation extrapolated from triple and quadruple zeta (both by PySCF), and Psi4's DLPNO-CCSD(T) less its local MP2 in triple zeta, with its normal cut-offs, but for a tight one on pairs and looser ones on triples. The bases are jun-cc-pV(n+d)Z for H, B to F and Al to Cl, cc-pwCVnZ for the d block, and aug-cc-pwCVnZ less its highest diffuse shell for the heavier p block, with core potentials from Cu on. The d block's outer cores and the heavier p block's d shells are correlated, and other cores are frozen. On 14 small reactions of ours, the local approximation was 0.014 eV (0.6% of their mean size) from canonical CCSD(T) on average, and at most 0.04 eV (3%), and bound every complex a little too weakly.", "water": "With outer waters, a water molecule's chemical potential is the step from (H₂O)₁₂ to (H₂O)₁₃, by the means of about 16 searches of each. Without them, it's that of one molecule in the continuum, at 55.34 mol/L.", "properties": "Charges, spins and Wiberg's bond orders are of ωB97M-V's orbitals in SMD, in intrinsic atomic orbitals that are built on the free atoms' Hartree–Fock orbitals. The frontier levels are that calculation's too, where the lowest empty one is often a diffuse state, and the dipole is about the centre of mass.", "tests": "Of 464 species that were searched again with twice the starts, 13 came out over 14 kJ/mol lower with outer waters, which is 2.5 powers of ten in a constant, and 13 as much higher. The largest fall was 25 kJ/mol. Of 925 searches of outer waters on ions that had several, 1 ended over 25 kJ/mol above their middle one, or the lower of two. Such a stray is left out, but wouldn't be noticed in a complex with a ligand, which nearly always has only one. In 189 reactions with no outer waters, ωB97M-V/def2-QZVPPD was 2.9 kJ/mol from the main method on average (4.2% of their free energies' mean size). In 189 reactions with no outer waters, ωB97M-V by Psi4 was 0.9 kJ/mol from the main method on average (1.3% of their free energies' mean size).", "runs": "The runs below include those on rival forms, whose warnings needn't apply to the forms that are used."}, "results": [{"model": "with 12 outer waters", "equation": "[In(H₂O)₆]³⁺ + NH₃ ⇌ [In(NH₃)(H₂O)₅]³⁺ + H₂O", "known_error": "Against 553 binding constants that were measured, or follow from measured constants, ωB97M-V's values with 12 outer waters were 2.5 powers of ten off on average (50% of their mean size), with a mean error of +1.8. The other methods' average misses were: PBE0-D3(BJ) 3.3, r²SCAN-D4 2.9, CCSD(T) 2.5 (on 131). Between like-charged cases that differ only in the ion or the ligand, the 2741 changes were off by 67% of their measured mean size, and 92% of the 1754 of a power of ten or more had the right sign. Within one oxidation state, the 2708 changes were off by 67% of their measured mean size, and 92% of the 1736 of a power of ten or more had the right sign. The check of ωB97M-V, whose marks were 2 powers of ten, 50% and 85%, was missed. For the 270 with a ligand that we class, like this one, as binding by one donor, the mean error was +0.3, with a standard deviation of 1.9. For the 17 with this ion, the mean error was +0.4, with a standard deviation of 2.4. For the 23 with this ligand, the mean error was +1.3, with a standard deviation of 1.1. Too few have this case's charges to give an error for those.", "scatter": "Independent searches of one solute's outer waters scatter by about 6 kJ/mol, which here is a standard deviation of about 1.4 in the value.", "log₁₀ K of binding": {"ωB97M-V": 7.1, "PBE0-D3(BJ)": 7.1, "r²SCAN-D4": 6.4, "CCSD(T)": 7.2}, "agreement": "The 4 methods agree in sign, and span 0.8, or 11% of ωB97M-V's value. They share the structures and the model of the water, whose errors aren't in that spread."}, {"model": "with no outer waters", "equation": "[In(H₂O)₆]³⁺ + NH₃ ⇌ [In(NH₃)(H₂O)₅]³⁺ + H₂O", "known_error": "Against 553 binding constants that were measured, or follow from measured constants, ωB97M-V's values with no outer waters were 9.3 powers of ten off on average (185% of their mean size), with a mean error of +9.3. The other methods' average misses were: PBE0-D3(BJ) 10.0, r²SCAN-D4 10.1, LC-ωPBE-D3(BJ) 10.4, CCSD(T) 9.1 (on 188). Between like-charged cases that differ only in the ion or the ligand, the 2741 changes were off by 121% of their measured mean size, and 93% of the 1754 of a power of ten or more had the right sign. Within one oxidation state, the 2708 changes were off by 120% of their measured mean size, and 93% of the 1736 of a power of ten or more had the right sign. The check of ωB97M-V, whose marks were 2 powers of ten, 50% and 85%, was missed. For the 270 with a ligand that we class, like this one, as binding by one donor, the mean error was +6.9, with a standard deviation of 5.1. For the 17 with this ion, the mean error was +11.2, with a standard deviation of 5.1. For the 23 with this ligand, the mean error was +3.0, with a standard deviation of 1.5. Too few have this case's charges to give an error for those.", "log₁₀ K of binding": {"ωB97M-V": 8.8, "PBE0-D3(BJ)": 9.7, "r²SCAN-D4": 9.0, "LC-ωPBE-D3(BJ)": 9.6, "CCSD(T)": 8.9}, "agreement": "The 5 methods agree in sign, and span 0.9, or 10% of ωB97M-V's value. They share the structures and the model of the water, whose errors aren't in that spread.", "in_another_continuum": {"ωB97M-V in C-PCM": 10.9}}], "free_energy's_parts_kJ_per_mol": {"ωB97M-V energy in a vacuum": -78.1, "ωB97M-V SMD solvation": 22.2, "B3LYP-D4 nuclear motion, with spin and symmetry": 5.7, "total with no outer waters": -50.1, "ωB97M-V change to the model with outer waters": 9.8, "total with 12 outer waters": -40.3}, "species": [{"species": "[In(H₂O)₆]³⁺", "spin": "singlet", "coordination_number": 6, "shape": "octahedral", "bonds_to_the_centre": [{"donor": "H₂O", "B3LYP-D4_lengths_Å": [2.191, 2.192, 2.193, 2.193, 2.197, 2.199], "ωB97M-V_bond_orders": [0.33, 0.33, 0.33, 0.33, 0.33, 0.33]}], "ωB97M-V_charges_e": {"In": 1.79, "H₂O, on average": 0.2}, "most_positive_proton": {"on": "O", "ωB97M-V_charge_e": 0.451, "B3LYP-D4_bond_length_Å": 0.974}, "ωB97M-V_levels_eV": {"highest filled": -13.05, "lowest empty": -0.287}, "ωB97M-V_dipole_D": 6.04, "ωB97M-V_SMD_solvation_energy_kJ_per_mol": -1974.4, "CCSD_T1_diagnostic": 0.0109, "B3LYP-D4_zero_point_energy_kJ_per_mol": 389.9, "symmetry_number": 24, "searched": {"relaxations by the learned potential": 264, "constitutions ranked by DFT": 9, "forms that DFT began to relax": 6}, "other_forms": [{"form": "[In(H₂O)₇]³⁺", "spin": "singlet", "shape": "capped trigonal prismatic", "donors": {"H₂O": 7}, "free_energy_above_it_with_no_outer_waters_kJ_per_mol": {"ωB97M-V": 15.3, "PBE0-D3(BJ)": 21.7, "r²SCAN-D4": 11.4, "LC-ωPBE-D3(BJ)": 23.9}}, {"form": "[In(H₂O)₈]³⁺", "spin": "singlet", "shape": "square antiprismatic", "donors": {"H₂O": 8}, "free_energy_above_it_with_no_outer_waters_kJ_per_mol": {"ωB97M-V": 23.5, "PBE0-D3(BJ)": 35.5, "r²SCAN-D4": 18.6, "LC-ωPBE-D3(BJ)": 40.1}}], "forms_compared_with_outer_waters": {"about": "Each is from its own search, and as DFT left it. Their free energies are by ωB97M-V and the learned potential's vibrations, and are unsure by about 10 kJ/mol. ", "forms": [{"form": "[In(H₂O)₆]³⁺", "spin": "singlet", "shape": "octahedral", "donors": {"H₂O": 6}, "free_energy_kJ_per_mol": 0}, {"form": "[In(H₂O)₈]³⁺", "spin": "singlet", "shape": "dodecahedral", "donors": {"H₂O": 8}}]}, "its_clusters_with_outer_waters": [{"hydrogen_bonds_given_to_the_outer_waters": 12, "hydrogen_bonds_taken_from_them": 3, "ωB97M-V_charge_on_them_e": 0.91, "B3LYP-D4_bonds_to_the_centre_Å": {"H₂O": [2.196, 2.199, 2.2, 2.203, 2.204, 2.215]}, "ωB97M-V_chemical_potential_less_that_with_no_outer_waters_kJ_per_mol": -68.6}, {"hydrogen_bonds_given_to_the_outer_waters": 12, "hydrogen_bonds_taken_from_them": 2, "ωB97M-V_charge_on_them_e": 0.98, "B3LYP-D4_bonds_to_the_centre_Å": {"H₂O": [2.168, 2.185, 2.198, 2.198, 2.219, 2.233]}, "ωB97M-V_chemical_potential_less_that_with_no_outer_waters_kJ_per_mol": -74.7}]}, {"species": "NH₃", "spin": "singlet", "most_positive_proton": {"on": "N", "ωB97M-V_charge_e": 0.304, "B3LYP-D4_bond_length_Å": 1.023}, "ωB97M-V_most_negative_donor's_charge_e": -0.91, "ωB97M-V_levels_eV": {"highest filled": -10.225, "lowest empty": 1.528}, "ωB97M-V_dipole_D": 2.06, "ωB97M-V_SMD_solvation_energy_kJ_per_mol": -13.8, "CCSD_T1_diagnostic": 0.0081, "B3LYP-D4_zero_point_energy_kJ_per_mol": 88.7, "symmetry_number": 3, "searched": {"relaxations by the learned potential": 88, "constitutions ranked by DFT": 1, "forms that DFT began to relax": 1}, "its_clusters_with_outer_waters": [{"hydrogen_bonds_given_to_the_outer_waters": 0, "hydrogen_bonds_taken_from_them": 1, "ωB97M-V_charge_on_them_e": -0.11, "ωB97M-V_chemical_potential_less_that_with_no_outer_waters_kJ_per_mol": 13.4}, {"hydrogen_bonds_given_to_the_outer_waters": 0, "hydrogen_bonds_taken_from_them": 1, "ωB97M-V_charge_on_them_e": -0.12, "ωB97M-V_chemical_potential_less_that_with_no_outer_waters_kJ_per_mol": 7.4}, {"hydrogen_bonds_given_to_the_outer_waters": 1, "hydrogen_bonds_taken_from_them": 1, "ωB97M-V_charge_on_them_e": -0.1, "ωB97M-V_chemical_potential_less_that_with_no_outer_waters_kJ_per_mol": 12.0}]}, {"species": "[In(NH₃)(H₂O)₅]³⁺", "spin": "singlet", "coordination_number": 6, "shape": "octahedral", "opposite_each_other": ["H₂O and H₂O", "H₂O and H₂O", "H₂O and NH₃"], "bonds_to_the_centre": [{"donor": "NH₃", "B3LYP-D4_lengths_Å": [2.193], "ωB97M-V_bond_orders": [0.43]}, {"donor": "H₂O", "B3LYP-D4_lengths_Å": [2.212, 2.216, 2.22, 2.222, 2.222], "ωB97M-V_bond_orders": [0.32, 0.31, 0.31, 0.31, 0.31]}], "ωB97M-V_charges_e": {"In": 1.75, "NH₃": 0.28, "H₂O, on average": 0.19}, "most_positive_proton": {"on": "O", "ωB97M-V_charge_e": 0.448, "B3LYP-D4_bond_length_Å": 0.974}, "ωB97M-V_levels_eV": {"highest filled": -12.706, "lowest empty": -0.199}, "ωB97M-V_dipole_D": 4.77, "ωB97M-V_SMD_solvation_energy_kJ_per_mol": -1935.2, "CCSD_T1_diagnostic": 0.0107, "B3LYP-D4_zero_point_energy_kJ_per_mol": 425.0, "symmetry_number": 4, "searched": {"relaxations by the learned potential": 264, "constitutions ranked by DFT": 10, "forms that DFT began to relax": 6}, "other_forms": [{"form": "[In(NH₃)(H₂O)₆]³⁺", "spin": "singlet", "shape": "pentagonal bipyramidal", "donors": {"NH₃": 1, "H₂O": 6}, "free_energy_above_it_with_no_outer_waters_kJ_per_mol": {"ωB97M-V": 17.7, "PBE0-D3(BJ)": 23.4, "r²SCAN-D4": 15.0, "LC-ωPBE-D3(BJ)": 25.6}}], "B3LYP-D4_harmonic_wavenumbers_cm⁻¹": "17i 15 51 71 81 84 89 105 111 116 119 125 135 147 151 307 310 361 363 384 434 464 466 485 490 496 647 664 666 670 677 683 688 1254 1566 1568 1580 1581 1582 1583 1585 3436 3542 3545 3716 3717 3719 3720 3723 3789 3792 3792 3793 3794", "B3LYP-D4_atoms_Å": "In 0.000 0.000 0.000; N 0.745 1.708 -1.155; H 1.579 2.118 -0.720; H 1.004 1.429 -2.108; H 0.042 2.451 -1.232; O 1.711 -1.274 -0.612; O -1.790 1.081 0.750; O 1.155 0.562 1.806; O -0.666 -1.736 1.198; O -1.159 -0.816 -1.711; H 2.248 -1.629 0.119; H 1.478 -2.037 -1.171; H -2.644 0.733 0.436; H -1.863 1.139 1.719; H 1.237 1.516 1.981; H 0.843 0.158 2.635; H -0.426 -2.608 0.837; H -1.622 -1.770 1.380; H -1.589 -0.153 -2.281; H -1.853 -1.454 -1.466", "forms_compared_with_outer_waters": {"about": "Each is from its own search, and as DFT left it. Their free energies are by ωB97M-V and the learned potential's vibrations, and are unsure by about 10 kJ/mol. ", "forms": [{"form": "[In(NH₃)(H₂O)₅]³⁺", "spin": "singlet", "shape": "octahedral", "donors": {"NH₃": 1, "H₂O": 5}, "free_energy_kJ_per_mol": 0}, {"form": "[In(NH₃)(H₂O)₆]³⁺", "spin": "singlet", "shape": "pentagonal bipyramidal", "donors": {"NH₃": 1, "H₂O": 6}, "free_energy_kJ_per_mol": 20}]}, "its_clusters_with_outer_waters": [{"hydrogen_bonds_given_to_the_outer_waters": 12, "hydrogen_bonds_taken_from_them": 2, "ωB97M-V_charge_on_them_e": 0.85, "B3LYP-D4_bonds_to_the_centre_Å": {"NH₃": [2.216], "H₂O": [2.188, 2.192, 2.219, 2.229, 2.255]}, "ωB97M-V_chemical_potential_less_that_with_no_outer_waters_kJ_per_mol": -59.9}], "the_first_cluster's_B3LYP-D4_atoms_Å": "In 0.000 0.000 0.000; N 0.594 1.867 -1.035; H 1.179 2.449 -0.422; H 1.133 1.660 -1.885; H -0.225 2.418 -1.307; O 1.793 -1.063 -0.788; O -1.772 0.968 0.920; O 1.165 0.579 1.842; O -0.369 -1.839 1.127; O -1.278 -0.521 -1.703; H 2.422 -1.255 -0.034; H 1.576 -1.928 -1.234; H -2.582 0.374 0.894; H -1.590 1.110 1.879; H 1.597 1.472 1.740; H 0.532 0.652 2.605; H -0.583 -2.644 0.584; H -1.052 -1.782 1.858; H -0.790 -0.778 -2.533; H -1.967 -1.222 -1.534; O -3.062 -2.420 -1.102; H -3.639 -2.769 -1.798; H -2.409 -3.131 -0.891; O -0.917 -3.933 -0.461; H -0.217 -3.819 -1.152; H -0.848 -4.844 -0.138; O 3.261 -1.240 1.423; H 2.592 -0.666 1.853; H 3.219 -2.083 1.900; O 1.016 -3.208 -2.213; H 0.699 -2.646 -2.961; H 1.681 -3.808 -2.583; O -2.207 -1.576 3.021; H -2.951 -1.344 2.417; H -2.483 -2.364 3.547; O -3.793 -0.739 0.961; H -4.730 -0.430 0.918; H -3.662 -1.377 0.222; O -0.920 0.738 3.529; H -1.403 -0.124 3.576; H -1.055 1.192 4.374; O 2.258 0.397 -3.138; H 3.121 0.418 -3.578; H 2.387 -0.120 -2.315; O 0.181 -1.202 -3.843; H 0.954 -0.585 -3.792; H -0.164 -1.153 -4.747; O 2.261 2.966 1.289; H 1.982 3.714 1.840; H 3.231 2.996 1.295; O -2.919 -3.748 4.546; H -2.178 -4.363 4.672; H -3.617 -4.290 4.146; O -6.399 0.121 0.844; H -6.478 1.078 0.703; H -6.894 -0.046 1.662"}], "run_times": ["a search by a learned potential (OrbMol-v2, with a cheap continuum), with single points by B3LYP-D4 in C-PCM water in PySCF, 4 runs (3 to 26 atoms): 18 to 299 s each on 8 vCPUs (AMD EPYC, Intel Xeon).", "relaxation of the likeliest forms by B3LYP-D4 in C-PCM water, in PySCF, 3 runs (19 to 26 atoms): 99 to 591 s each on 8 vCPUs (AMD EPYC, Intel Xeon).", "a search by a learned potential (OrbMol-v2, with a cheap continuum), with single points and forces by B3LYP-D4 in C-PCM water in PySCF, 2 runs (25 to 26 atoms): 235 to 411 s each on 8 vCPUs (AMD EPYC, Intel Xeon).", "relaxation of the likeliest forms by B3LYP-D4 in C-PCM water, in PySCF, 2 runs (3 to 4 atoms): 17 to 23 s each on 4 vCPUs (AMD EPYC).", "vibrations by B3LYP-D4 in C-PCM water, in PySCF, 2 runs (3 to 4 atoms): 5 to 7 s each on 4 vCPUs (AMD EPYC).", "def2-TZVPD single points in PySCF, in four functionals in SMD water, and in ωB97M-V also in C-PCM and a vacuum, 10 runs (3 to 25 atoms): 11 to 590 s each on 4 vCPUs (AMD EPYC, Intel Xeon).", "vibrations by B3LYP-D4 in C-PCM water, in PySCF, 5 runs (19 to 25 atoms): 238 to 566 s each on 16 vCPUs (AMD EPYC, Intel Xeon).", "a search of outer waters by a learned potential (OrbMol-v2, with a cheap continuum), 9 runs (40 to 61 atoms): 514 to 1,057 s each on 32 vCPUs (AMD EPYC, Intel Xeon).", "relaxation with outer waters by B3LYP-D4 in C-PCM water, in PySCF, 9 runs (40 to 61 atoms): 252 to 1,228 s each on 16 vCPUs (AMD EPYC, Intel Xeon).", "def2-TZVPD single points in PySCF, in three functionals in SMD water, 3 runs (55 to 56 atoms): 1,066 to 1,727 s each on 16 vCPUs (AMD EPYC, Intel Xeon).", "def2-TZVPD single points in PySCF, in three functionals in SMD water, 3 runs (59 to 61 atoms): 846 to 1,145 s each on 32 vCPUs (AMD EPYC, Intel Xeon).", "vibrations with outer waters by B3LYP-D4 in C-PCM water, in PySCF, 9 runs (40 to 56 atoms): 763 to 2,172 s each on 32 vCPUs (AMD EPYC, Intel Xeon).", "def2-TZVPD single points in PySCF, in three functionals in SMD water, 3 runs (40 atoms): 663 to 699 s each on 8 vCPUs (AMD EPYC)."]}